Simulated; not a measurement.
{"formula": "RbCoC4O4", "space_group": "C2/c", "property": "elastic stiffness", "method": {"name": "r²SCAN, from the stresses under strains of about 1% with the atoms relaxed, at 0 K", "program": "dft", "known_error": "In our tests of r²SCAN on semiconductors and insulators without moments, the bulk modulus was typically 6% from the measured one (167 crystals), and the shear modulus 4%, mostly too high (57)."}, "notes": ["The constants are the independent ones, in Voigt's notation, with x along a and y in the plane of a and b.", "The first three moduli are a polycrystal's, as Hill's means of Reuss's and Voigt's bounds, and they give the sound speeds and the Debye temperature. The hydrostatic bulk modulus is a single crystal's, in the limit of zero pressure. The minimum conductivity is Cahill's estimate of what vibrations alone would carry in the same solid fully disordered, at high temperature, and isn't the crystal's.", "An elastically stable crystal can still have unstable vibrations.", "The remaining notes are on the crystal's structure and ground state.", "The gap in r²SCAN is typically 20 to 30% too narrow, by our tests."], "structure": {"cell": {"a": 22.287, "b": 5.852, "c": 14.389, "beta": 125.71}, "sites": [["Rb", "8f", 0.1721, 0.045, 0.0607], ["Co", "8f", 0.1243, 0.2909, 0.2626], ["C", "8f", 0.0393, 0.1674, 0.1566], ["C", "8f", 0.1081, 0.4573, 0.3465], ["C", "8f", 0.1518, 0.4851, 0.2033], ["C", "8f", 0.1863, 0.0722, 0.3421], ["O", "8f", 0.0176, 0.0887, 0.4122], ["O", "8f", 0.0969, 0.4276, 0.9001], ["O", "8f", 0.1711, 0.3782, 0.6672], ["O", "8f", 0.2261, 0.077, 0.8976]], "relaxed_in": "r²SCAN", "starting_structure": "a measured one from the Crystallography Open Database"}, "values": {"bulk_modulus_GPa": 10.5, "shear_modulus_GPa": 3.9, "young_modulus_GPa": 10.3, "poisson_ratio": 0.34, "elastically_stable": true, "elastic_constants_GPa": {"C11": 13.1, "C12": 8.8, "C13": 8.3, "C22": 16.7, "C23": 9.4, "C33": 13.1, "C44": 6.7, "C55": 5.4, "C66": 3.5, "C15": 1.5, "C25": -0.1, "C35": 0.8, "C46": -0.4}, "density_g_per_cm3": 2.24, "hydrostatic_bulk_modulus_GPa": 10.3, "bulk_modulus_bounds_GPa": [10.3, 10.7], "shear_modulus_bounds_GPa": [3.5, 4.2], "universal_anisotropy_index": 1.0, "bulk_over_shear_modulus": 2.7, "young_moduli_along_x_y_z_GPa": [6.8, 8.7, 6.5], "linear_compressibilities_along_x_y_z_per_TPa": [43.6, 14.7, 39.2], "longitudinal_sound_speed_km_per_s": 2.64, "transverse_sound_speed_km_per_s": 1.32, "mean_sound_speed_km_per_s": 1.48, "debye_temperature_K": 165, "minimum_lattice_thermal_conductivity_W_per_m_K": 0.41}, "ground_state": {"method": "r²SCAN", "program": "dft", "energy_above_hull_meV_per_atom": 257, "magnetic_order": "none"}, "run_times": {"this_property": ["r²SCAN relaxation in a fixed cell for the elastic constants, 9 runs (40 atoms, 24 k-points): from 25 s (2 steps) to 82 s (5 steps) on 16 vCPUs, summing to 7.3 min."]}}